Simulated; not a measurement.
{"formula": "Cs2Hg6S7", "space_group": "P4_2nm", "property": "the band gap in LAK, TASK, mTASK or HLE17, semilocal stand-ins for a hybrid", "method": {"name": "a meta-GGA made for gaps, starting from the crystal as relaxed in r²SCAN+rVV10", "program": "VASP 6.6.1", "settings": {"functional": "mTASK"}, "run_in": "mTASK", "in_general": "Each meta-GGA is self-consistent on the ground state's structure and magnetic order, without spin–orbit coupling. Against measured gaps, our mean signed errors for s–p semiconductors and for insulators over 4.5 eV were: TASK +0.1 and −0.5 eV, mTASK +0.4 and +0.5, LAK −0.2 and −2.4, HLE17 −0.3 and −1.7, and r²SCAN −0.6 and −2.5. All were low for oxides with empty d shells, and TASK averaged −0.7 in oxides and fluorides. VASP gives the levels, and our own scripts find the band edges. Any check in GPAW calls Libxc through a wrapper of our own for LAK and HLE17, and makes some of its PAW files afresh."}, "structure": {"cell": {"a": 14.006, "c": 4.173}, "sites": [["Cs", "4c", 0.1694, 0.1694, 0], ["Hg", "4c", 0.4014, 0.4014, 0.1083], ["Hg", "8d", 0.0749, 0.652, 0.0085], ["S", "2a", 0, 0, 0.284], ["S", "4c", 0.3163, 0.3163, 0.5061], ["S", "8d", 0.0205, 0.3062, 0.5077]], "relaxed_in": "r²SCAN+rVV10", "starting_structure": "a measured one from the Crystallography Open Database"}, "values": {"band_gap_in_mTASK_in_eV": 1.57, "excess_of_the_least_direct_gap_over_the_band_gap_in_mTASK_in_eV": 0}, "notes_on_the_results": {"notes": ["Band gap in mTASK, by VASP, on the structure that r²SCAN+rVV10 gave: 1.57 eV, direct, at Γ.", "Band gap in r²SCAN+rVV10 itself, by our DFT code in the ground state: 0.97 eV, direct, at Γ."]}, "run_times": {"this_calculation": ["VASP, mTASK ground state and band-edge search (30 atoms, 20 k-points): 29 min on 16 vCPUs (AMD EPYC)."]}}